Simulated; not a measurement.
{"material": "Os on AlN(0001)", "family": "contacts to nitride semiconductors", "design": {"semiconductor": "AlN", "face": "(0001)", "contact": "Os"}, "name": "Os on AlN(0001)", "semiconductor": "AlN", "semiconductor_face": "(0001)", "contact": "Os", "contact_structure": "hcp", "contact_space_group": "P6_3/mmc", "spin": "none, so any magnetic order is left out", "terminating_element": null, "segregated_element": null, "method": "Periodic cells of alternating semiconductor and contact, each with two interfaces and its own orientation of the contact, which takes the strain. The learned potential PET-MAD chose each cell's endings and arrangement. Our DFT code then relaxed all but the semiconductor's middle in r²SCAN (PAW, 480 eV). A barrier joins r²SCAN's Fermi level to the bulk's HSE06 band edges through the electrostatic potential in that middle, with spin–orbit coupling in the valence edge. It is the named face's, and the interface energy is the mean of that face's and the opposite one's. The interface energy is against the bulk semiconductor and the strained contact, whose strain energy is the learned potential's, at the chemical potentials given, which are in the middle of any range that is left free, and against the pure element for any added atoms. That with no reservoir has each cell at the potentials that favour it least, of those that the two crystals allow. A relaxation has settled once its forces are under 0.12 eV/Å and the next step promises under 0.03 eV, or once they are under 0.35 eV/Å and two steps have gained under 0.03 eV.", "check_against_measurements": {"summary": "This method failed its comparison with measurements on such contacts. Against published electron barriers of 13 contacts on GaN and AlN, it was 1.16 eV off (root mean square), though studies of n-type and p-type layers differ by more than that among themselves. Within one study, the difference between two contacts was 1.00 eV off, which is worse than the 0.42 eV of predicting none. AlGaN₂, BN, most compounds and interface energies are unchecked. That comparison came before the search was made to favour stoichiometric faces, and a rerun of most of its cases was still worse than predicting none. The calculated gaps of GaN and AlN are 3.15 and 5.61 eV, against a measured 3.43 (Liu et al., MRS Proceedings) and 6.02 (Physical Review B 82, 075208, 2010). So these values are this method's, and aren't known to be a real contact's.", "properties": {}}, "notes": ["on this polar face the barrier is rough, as the potential's slope in the semiconductor's middle is followed in a straight line to the face", "every interface is clean and at 0 K; the search lets the outer 3 to 4 Å of each crystal mix, which for a reactive metal can take up most or all of the contact, as that may be only 11 Å thick", "the search is short and can miss the lowest arrangement, and the barriers have no image lowering or band bending", "the k-mesh is shifted to leave out the zone's centre, so states at a band's very edge aren't sampled; a negative barrier means that the Fermi level lies in the band, and its size is rough", "VASP supplied the band edges' small steps from the k-mesh to the true extrema, and the spin–orbit shift", "in choosing the cells, any more or less N than a stoichiometric face has was priced at whichever end of the semiconductor's range of chemical potentials favours it least", "the search could add or remove outer atoms, so the element that meets the contact needn't be the one that usually ends this face"], "electron_barrier_eV": 3.48, "hole_barrier_eV": 2.13, "hse06_band_gap_eV": 5.61, "interface_energy_J_per_m2": 3.35, "interface_energy_with_no_reservoir_J_per_m2": 3.35, "values_are": "means over the cells", "cells_without_a_result": 0, "barrier_standard_error_eV": 0.19, "barrier_standard_error_is": "from the 0.27 eV by which such a contact's cells usually scatter", "chemical_potentials_against_the_elements_eV": {"Al": -1.63, "N": -1.63, "Os": 0.0}, "cells": [{"contact_face": "(0001)", "contact_strains_percent": [0.1, 0.1], "area_angstrom2": 58.5, "formula": "Al63N63Os72", "electron_barrier_eV": 3.54, "hole_barrier_eV": 2.07, "interface_energy_J_per_m2": 3.34, "rough_electron_barrier_at_the_opposite_face_eV": 2.99, "k_mesh": [4, 4, 1], "largest_force_eV_per_angstrom": 0.114, "relaxation_settled": true, "thickest_mixed_layer_angstrom": 0.0, "contact_atoms": 72, "contact_atoms_over_3.6_angstrom_from_the_semiconductors": 54, "structure_from_the_learned_potential": {"lattice_angstrom": [[-1.553, 8.069, 0.0], [-6.212, -5.38, 0.0], [-2.628, -3.32, 40.21]], "species": ["Os", "Os", "Os", "Os", "Os", "Os", "Os", "Os", "Os", "Os", "Os", "Os", "Os", "Os", "Os", "Os", "Os", "Os", "N", "N", "N", "N", "N", "N", "N", "Al", "Al", "Al", "Al", "Al", "Al", "Al", "N", "N", "N", "N", "N", "N", "N", "Al", "Al", "Al", "Al", "Al", "Al", "Al", "N", "N", "N", "N", "N", "N", "N", "Al", "Al", "Al", "Al", "Al", "Al", "Al", "N", "N", "N", "N", "N", "N", "N", "Al", "Al", "Al", "Al", "Al", "Al", "Al", "N", "N", "N", "N", "N", "N", "N", "Al", "Al", "Al", "Al", "Al", "Al", "Al", "N", "N", "N", "N", "N", "N", "N", "Al", "Al", "Al", "Al", "Al", "Al", "Al", "N", "N", "N", "N", "N", "N", "N", "Al", "Al", "Al", "Al", "Al", "Al", "Al", "N", "N", "N", "N", "N", "N", "N", "Al", "Al", "Al", "Al", "Al", "Al", "Al", "N", "N", "N", "N", "N", "N", "N", "Al", "Al", "Al", "Al", "Al", "Al", "Al", "Os", "Os", "Os", "Os", "Os", "Os", "Os", "Os", "Os", "Os", "Os", "Os", "Os", "Os", "Os", "Os", "Os", "Os", "Os", "Os", "Os", "Os", "Os", "Os", "Os", "Os", "Os", "Os", "Os", "Os", "Os", "Os", "Os", "Os", "Os", "Os", "Os", "Os", "Os", "Os", "Os", "Os", "Os", "Os", "Os", "Os", "Os", "Os", "Os", "Os", "Os", "Os", "Os", "Os"], "cartesian_positions_angstrom": [[-4.613, -3.316, -14.476], [-1.01, 3.038, -14.473], [-0.549, 0.294, -14.474], [-3.082, 1.224, -14.455], [-5.706, 2.094, -14.454], [-5.149, -0.614, -14.454], [-3.586, 3.891, -14.409], [-2.586, -1.511, -14.409], [-1.554, 5.704, -14.407], [-6.192, -3.578, -12.468], [-4.645, 0.902, -12.432], [-2.407, 2.725, -12.331], [-4.182, -1.948, -12.335], [-7.35, 1.929, -12.332], [-2.22, 0.004, -12.323], [-5.081, 3.451, -12.322], [-6.637, -0.748, -12.323], [-3.096, 5.383, -12.252], [-4.649, -2.629, -10.26], [-1.616, 2.661, -10.254], [-3.038, 0.016, -10.254], [-7.711, 2.644, -10.253], [-4.707, 2.735, -10.252], [-6.229, -0.071, -10.25], [-3.105, 5.377, -10.166], [-6.214, -3.59, -9.695], [-4.632, -0.874, -9.669], [-6.201, 1.752, -9.667], [-3.142, 1.8, -9.666], [-1.512, -0.903, -9.651], [-4.676, 4.515, -9.651], [-1.575, 4.446, -9.652], [-6.212, -3.588, -7.805], [-4.648, -0.884, -7.775], [-6.203, 1.776, -7.773], [-3.124, 1.792, -7.773], [-4.669, 4.487, -7.758], [-1.544, -0.892, -7.758], [-1.552, 4.471, -7.758], [-7.754, 2.686, -7.175], [-4.663, -2.681, -7.175], [-1.56, 2.68, -7.175], [-3.1, 0.003, -7.164], [-6.211, -0.01, -7.165], [-4.666, 2.692, -7.165], [-3.106, 5.378, -7.166], [-4.664, -2.689, -5.279], [-6.212, -0.003, -5.273], [-3.105, -0.0, -5.272], [-4.661, 2.69, -5.273], [0.004, 0.002, -5.279], [-1.553, 2.683, -5.279], [-3.106, 5.379, -5.273], [-6.212, -3.587, -4.675], [-1.554, 4.48, -4.678], [-4.659, -0.897, -4.675], [-6.212, 1.791, -4.675], [-1.551, -0.897, -4.678], [-3.108, 1.792, -4.676], [-4.66, 4.484, -4.678], [-6.212, -3.586, -2.781], [-1.553, 4.483, -2.781], [-4.659, -0.897, -2.781], [-6.212, 1.793, -2.781], [-1.553, -0.897, -2.781], [-3.106, 1.793, -2.781], [-4.659, 4.483, -2.781], [-4.659, -2.69, -2.193], [-6.212, 0.0, -2.193], [-3.106, 0.0, -2.193], [-4.659, 2.69, -2.193], [0.0, 0.0, -2.193], [-1.553, 2.69, -2.193], [-3.106, 5.38, -2.193], [-4.659, -2.69, -0.294], [-6.212, 0.0, -0.294], [-3.106, 0.0, -0.294], [-4.659, 2.69, -0.294], [0.0, 0.0, -0.294], [-1.553, 2.69, -0.294], [-3.106, 5.38, -0.294], [-6.212, -3.586, 0.294], [-1.553, 4.483, 0.294], [-4.659, -0.897, 0.294], [-6.212, 1.793, 0.294], [-1.553, -0.897, 0.294], [-3.106, 1.793, 0.294], [-4.659, 4.483, 0.294], [-6.212, -3.586, 2.193], [-1.553, 4.483, 2.193], [-4.659, -0.897, 2.193], [-6.212, 1.793, 2.193], [-1.553, -0.897, 2.193], [-3.106, 1.793, 2.193], [-4.659, 4.483, 2.193], [-4.659, -2.69, 2.781], [-6.212, 0.0, 2.781], [-3.106, 0.0, 2.781], [-4.659, 2.69, 2.781], [0.0, 0.0, 2.781], [-1.553, 2.69, 2.781], [-3.106, 5.38, 2.781], [-4.659, -2.688, 4.685], [-6.211, 0.0, 4.685], [-3.107, 0.001, 4.685], [-4.66, 2.689, 4.685], [0.001, -0.001, 4.684], [-1.555, 2.69, 4.684], [-3.106, 5.38, 4.689], [-6.212, -3.586, 5.262], [-1.55, 4.483, 5.266], [-4.66, -0.895, 5.269], [-6.211, 1.793, 5.269], [-1.554, -0.894, 5.266], [-3.107, 1.793, 5.269], [-4.661, 4.48, 5.266], [-6.212, -3.586, 7.165], [-1.556, -0.889, 7.176], [-4.663, 4.477, 7.177], [-1.545, 4.483, 7.176], [-3.106, 1.789, 7.182], [-6.207, 1.796, 7.184], [-4.664, -0.894, 7.183], [-3.106, 5.381, 7.728], [-4.665, -2.69, 7.746], [-1.549, 2.686, 7.745], [-6.21, -5.373, 7.747], [-3.112, -0.003, 7.758], [-4.652, 2.687, 7.762], [-6.212, 0.008, 7.761], [-3.106, 5.381, 9.62], [-1.547, 2.683, 9.657], [-4.671, -2.693, 9.658], [-6.209, -5.369, 9.66], [-3.123, -0.014, 9.694], [-4.639, 2.682, 9.702], [-6.218, 0.021, 9.702], [-4.65, 4.49, 10.263], [-1.554, -0.906, 10.264], [-1.567, 4.489, 10.266], [-4.692, -0.92, 10.307], [-3.07, 1.775, 10.31], [-6.216, -3.587, 10.313], [-6.216, 1.831, 10.313], [-6.256, 0.561, 12.773], [-4.159, 2.384, 12.774], [-3.63, -0.344, 12.778], [-1.56, 1.474, 12.786], [-6.768, 3.272, 12.786], [-5.718, -2.139, 12.788], [-2.098, 4.166, 12.822], [-2.619, 6.838, 12.825], [-4.67, 5.053, 12.826], [-5.727, 2.047, 14.892], [-3.137, 1.187, 14.894], [-5.179, -0.625, 14.895], [-1.049, 2.963, 14.914], [-0.546, 0.274, 14.914], [-4.684, -3.324, 14.915], [-1.563, 5.638, 14.934], [-3.661, 3.852, 14.936], [-2.608, -1.507, 14.939], [-2.609, 6.848, 17.092], [-4.687, 5.055, 17.093], [-2.094, 4.153, 17.092], [-6.755, 3.255, 17.085], [-4.172, 2.36, 17.09], [-1.58, 1.47, 17.085], [-6.229, 0.567, 17.09], [-3.647, -0.317, 17.091], [-5.714, -2.117, 17.086], [-1.575, 5.649, 19.252], [-3.65, 3.858, 19.252], [-1.058, 2.961, 19.252], [-5.72, 2.064, 19.25], [-3.129, 1.172, 19.252], [-0.542, 0.272, 19.251], [-5.198, -0.625, 19.252], [-2.612, -1.52, 19.253], [-4.686, -3.316, 19.251], [-2.611, 6.843, 21.417], [-4.689, 5.055, 21.417], [-2.098, 4.154, 21.417], [-6.754, 3.257, 21.417], [-4.17, 2.366, 21.416], [-1.574, 1.468, 21.418], [-6.234, 0.573, 21.416], [-3.645, -0.321, 21.418], [-5.72, -2.116, 21.418], [-1.566, 5.642, 23.575], [-3.661, 3.855, 23.576], [-1.061, 2.962, 23.579], [-5.719, 2.065, 23.59], [-3.13, 1.184, 23.576], [-0.533, 0.264, 23.577], [-5.198, -0.612, 23.577], [-2.613, -1.521, 23.571], [-4.698, -3.32, 23.575]]}, "structure_relaxed_in_r2scan": {"lattice_angstrom": [[-1.553, 8.069, 0.0], [-6.212, -5.38, 0.0], [-2.62, -3.314, 40.191]], "species": ["Os", "Os", "Os", "Os", "Os", "Os", "Os", "Os", "Os", "Os", "Os", "Os", "Os", "Os", "Os", "Os", "Os", "Os", "N", "N", "N", "N", "N", "N", "N", "Al", "Al", "Al", "Al", "Al", "Al", "Al", "N", "N", "N", "N", "N", "N", "N", "Al", "Al", "Al", "Al", "Al", "Al", "Al", "N", "N", "N", "N", "N", "N", "N", "Al", "Al", "Al", "Al", "Al", "Al", "Al", "N", "N", "N", "N", "N", "N", "N", "Al", "Al", "Al", "Al", "Al", "Al", "Al", "N", "N", "N", "N", "N", "N", "N", "Al", "Al", "Al", "Al", "Al", "Al", "Al", "N", "N", "N", "N", "N", "N", "N", "Al", "Al", "Al", "Al", "Al", "Al", "Al", "N", "N", "N", "N", "N", "N", "N", "Al", "Al", "Al", "Al", "Al", "Al", "Al", "N", "N", "N", "N", "N", "N", "N", "Al", "Al", "Al", "Al", "Al", "Al", "Al", "N", "N", "N", "N", "N", "N", "N", "Al", "Al", "Al", "Al", "Al", "Al", "Al", "Os", "Os", "Os", "Os", "Os", "Os", "Os", "Os", "Os", "Os", "Os", "Os", "Os", "Os", "Os", "Os", "Os", "Os", "Os", "Os", "Os", "Os", "Os", "Os", "Os", "Os", "Os", "Os", "Os", "Os", "Os", "Os", "Os", "Os", "Os", "Os", "Os", "Os", "Os", "Os", "Os", "Os", "Os", "Os", "Os", "Os", "Os", "Os", "Os", "Os", "Os", "Os", "Os", "Os"], "cartesian_positions_angstrom": [[-4.639, -3.313, -14.443], [-1.022, 3.018, -14.444], [-0.539, 0.288, -14.445], [-3.093, 1.21, -14.426], [-5.705, 2.078, -14.428], [-5.152, -0.61, -14.421], [-3.619, 3.892, -14.414], [-2.586, -1.505, -14.411], [-1.558, 5.682, -14.412], [-6.226, -3.587, -12.446], [-4.636, 0.908, -12.403], [-2.45, 2.754, -12.345], [-4.172, -1.95, -12.341], [-7.334, 1.888, -12.346], [-2.179, 0.002, -12.339], [-5.129, 3.474, -12.345], [-6.654, -0.775, -12.34], [-3.104, 5.384, -12.294], [-4.646, -2.639, -10.234], [-1.601, 2.678, -10.243], [-3.051, 0.012, -10.252], [-7.725, 2.658, -10.243], [-4.693, 2.726, -10.244], [-6.23, -0.048, -10.242], [-3.104, 5.382, -10.172], [-6.21, -3.583, -9.672], [-4.641, -0.875, -9.679], [-6.204, 1.77, -9.673], [-3.129, 1.8, -9.677], [-1.524, -0.904, -9.659], [-4.663, 4.512, -9.662], [-1.574, 4.466, -9.659], [-6.212, -3.586, -7.778], [-4.65, -0.882, -7.768], [-6.205, 1.78, -7.765], [-3.12, 1.793, -7.768], [-4.665, 4.486, -7.752], [-1.546, -0.891, -7.752], [-1.553, 4.475, -7.75], [-7.756, 2.686, -7.176], [-4.658, -2.679, -7.179], [-1.561, 2.684, -7.177], [-3.101, 0.004, -7.17], [-6.211, -0.006, -7.17], [-4.664, 2.692, -7.171], [-3.106, 5.38, -7.172], [-4.662, -2.687, -5.276], [-6.211, -0.001, -5.27], [-3.105, 0.001, -5.27], [-4.66, 2.69, -5.27], [0.004, 0.002, -5.275], [-1.554, 2.685, -5.275], [-3.106, 5.38, -5.27], [-6.212, -3.586, -4.681], [-1.553, 4.481, -4.683], [-4.658, -0.896, -4.68], [-6.211, 1.792, -4.68], [-1.551, -0.896, -4.683], [-3.107, 1.793, -4.68], [-4.66, 4.485, -4.683], [-6.212, -3.586, -2.781], [-1.553, 4.483, -2.781], [-4.659, -0.897, -2.781], [-6.212, 1.793, -2.781], [-1.553, -0.897, -2.781], [-3.106, 1.793, -2.781], [-4.659, 4.483, -2.781], [-4.659, -2.69, -2.193], [-6.212, 0.0, -2.193], [-3.106, 0.0, -2.193], [-4.659, 2.69, -2.193], [0.0, 0.0, -2.193], [-1.553, 2.69, -2.193], [-3.106, 5.38, -2.193], [-4.659, -2.69, -0.294], [-6.212, 0.0, -0.294], [-3.106, 0.0, -0.294], [-4.659, 2.69, -0.294], [0.0, 0.0, -0.294], [-1.553, 2.69, -0.294], [-3.106, 5.38, -0.294], [-6.212, -3.586, 0.294], [-1.553, 4.483, 0.294], [-4.659, -0.897, 0.294], [-6.212, 1.793, 0.294], [-1.553, -0.897, 0.294], [-3.106, 1.793, 0.294], [-4.659, 4.483, 0.294], [-6.212, -3.586, 2.193], [-1.553, 4.483, 2.193], [-4.659, -0.897, 2.193], [-6.212, 1.793, 2.193], [-1.553, -0.897, 2.193], [-3.106, 1.793, 2.193], [-4.659, 4.483, 2.193], [-4.659, -2.69, 2.781], [-6.212, 0.0, 2.781], [-3.106, 0.0, 2.781], [-4.659, 2.69, 2.781], [0.0, 0.0, 2.781], [-1.553, 2.69, 2.781], [-3.106, 5.38, 2.781], [-4.656, -2.689, 4.676], [-6.209, 0.001, 4.677], [-3.105, 0.0, 4.677], [-4.657, 2.688, 4.677], [0.004, -0.001, 4.676], [-1.552, 2.69, 4.676], [-3.103, 5.38, 4.679], [-6.209, -3.587, 5.269], [-1.548, 4.483, 5.274], [-4.657, -0.896, 5.276], [-6.208, 1.793, 5.277], [-1.551, -0.894, 5.274], [-3.104, 1.792, 5.276], [-4.657, 4.481, 5.273], [-6.207, -3.587, 7.158], [-1.55, -0.891, 7.169], [-4.656, 4.478, 7.168], [-1.542, 4.483, 7.17], [-3.102, 1.789, 7.174], [-6.203, 1.795, 7.176], [-4.658, -0.893, 7.173], [-3.101, 5.38, 7.754], [-4.658, -2.691, 7.76], [-1.544, 2.685, 7.761], [-6.204, -5.374, 7.765], [-3.105, -0.004, 7.774], [-4.648, 2.688, 7.776], [-6.208, 0.006, 7.777], [-3.096, 5.381, 9.631], [-1.538, 2.685, 9.653], [-4.656, -2.694, 9.648], [-6.202, -5.368, 9.658], [-3.109, -0.008, 9.683], [-4.637, 2.687, 9.688], [-6.206, 0.013, 9.69], [-4.641, 4.493, 10.293], [-1.544, -0.903, 10.292], [-1.555, 4.487, 10.287], [-4.669, -0.92, 10.306], [-3.071, 1.784, 10.302], [-6.2, -3.58, 10.321], [-6.207, 1.822, 10.31], [-6.262, 0.552, 12.808], [-4.16, 2.369, 12.809], [-3.66, -0.369, 12.817], [-1.579, 1.451, 12.825], [-6.769, 3.251, 12.831], [-5.741, -2.156, 12.825], [-2.102, 4.166, 12.854], [-2.644, 6.83, 12.858], [-4.681, 5.032, 12.853], [-5.724, 2.054, 14.919], [-3.141, 1.189, 14.927], [-5.19, -0.62, 14.925], [-1.062, 2.964, 14.924], [-0.546, 0.27, 14.926], [-4.686, -3.314, 14.933], [-1.574, 5.639, 14.952], [-3.663, 3.863, 14.958], [-2.616, -1.509, 14.959], [-2.614, 6.838, 17.089], [-4.692, 5.049, 17.093], [-2.102, 4.147, 17.094], [-6.759, 3.251, 17.086], [-4.175, 2.355, 17.093], [-1.583, 1.458, 17.086], [-6.238, 0.563, 17.09], [-3.652, -0.327, 17.092], [-5.724, -2.125, 17.085], [-1.578, 5.655, 19.271], [-3.65, 3.868, 19.272], [-1.058, 2.97, 19.269], [-5.72, 2.074, 19.27], [-3.128, 1.18, 19.271], [-0.542, 0.28, 19.271], [-5.199, -0.616, 19.274], [-2.612, -1.511, 19.273], [-4.685, -3.302, 19.271], [-2.616, 6.837, 21.415], [-4.688, 5.046, 21.415], [-2.103, 4.147, 21.415], [-6.758, 3.253, 21.412], [-4.172, 2.354, 21.412], [-1.581, 1.457, 21.414], [-6.242, 0.566, 21.411], [-3.653, -0.332, 21.416], [-5.723, -2.125, 21.413], [-1.575, 5.651, 23.601], [-3.652, 3.866, 23.605], [-1.055, 2.979, 23.605], [-5.72, 2.08, 23.608], [-3.122, 1.197, 23.604], [-0.532, 0.28, 23.602], [-5.197, -0.596, 23.61], [-2.608, -1.505, 23.599], [-4.688, -3.299, 23.601]]}}, {"contact_face": "(0001)", "contact_strains_percent": [-1.7, -1.7], "area_angstrom2": 25.1, "formula": "Al27N27Os32", "electron_barrier_eV": 3.42, "hole_barrier_eV": 2.18, "interface_energy_J_per_m2": 3.35, "rough_electron_barrier_at_the_opposite_face_eV": 3.1, "k_mesh": [6, 6, 1], "largest_force_eV_per_angstrom": 0.101, "relaxation_settled": true, "thickest_mixed_layer_angstrom": 0.0, "contact_atoms": 32, "contact_atoms_over_3.6_angstrom_from_the_semiconductors": 24, "structure_from_the_learned_potential": {"lattice_angstrom": [[0.0, 5.38, 0.0], [-4.659, -2.69, 0.0], [1.566, -1.797, 40.375]], "species": ["Os", "Os", "Os", "Os", "Os", "Os", "Os", "Os", "N", "N", "N", "Al", "Al", "Al", "N", "N", "N", "Al", "Al", "Al", "N", "N", "N", "Al", "Al", "Al", "N", "N", "N", "Al", "Al", "Al", "N", "N", "N", "Al", "Al", "Al", "N", "N", "N", "Al", "Al", "Al", "N", "N", "N", "Al", "Al", "Al", "N", "N", "N", "Al", "Al", "Al", "N", "N", "N", "Al", "Al", "Al", "Os", "Os", "Os", "Os", "Os", "Os", "Os", "Os", "Os", "Os", "Os", "Os", "Os", "Os", "Os", "Os", "Os", "Os", "Os", "Os", "Os", "Os", "Os", "Os"], "cartesian_positions_angstrom": [[-3.095, 0.935, -14.495], [-0.758, 2.216, -14.494], [-0.816, 4.932, -14.494], [-3.109, 3.591, -14.449], [-4.662, 0.901, -12.448], [-2.465, -0.368, -12.334], [-2.2, 2.32, -12.335], [-4.66, -1.941, -12.336], [-3.076, -0.028, -10.242], [-1.589, 2.672, -10.243], [-4.653, -2.657, -10.243], [-1.54, 4.474, -9.665], [-0.003, 1.804, -9.664], [-3.116, 1.78, -9.663], [-1.545, 4.478, -7.77], [-3.113, 1.786, -7.769], [-0.001, 1.801, -7.77], [-4.659, -2.687, -7.17], [-1.557, 2.687, -7.17], [-3.103, -0.004, -7.169], [-3.105, -0.002, -5.274], [-0.0, 0.0, -5.274], [-1.554, 2.688, -5.274], [-0.0, 1.793, -4.677], [-1.553, 4.482, -4.677], [-3.107, 1.792, -4.677], [0.0, 1.793, -2.781], [-1.553, 4.483, -2.781], [-3.106, 1.793, -2.781], [-3.106, 0.0, -2.193], [0.0, 0.0, -2.193], [-1.553, 2.69, -2.193], [-3.106, 0.0, -0.294], [0.0, 0.0, -0.294], [-1.553, 2.69, -0.294], [0.0, 1.793, 0.294], [-1.553, 4.483, 0.294], [-3.106, 1.793, 0.294], [0.0, 1.793, 2.193], [-1.553, 4.483, 2.193], [-3.106, 1.793, 2.193], [-3.106, 0.0, 2.781], [0.0, 0.0, 2.781], [-1.553, 2.69, 2.781], [-3.105, -0.0, 4.686], [-0.001, -0.0, 4.686], [-1.553, 2.691, 4.686], [-0.0, 1.794, 5.265], [-1.553, 4.483, 5.271], [-3.106, 1.794, 5.264], [-3.106, 1.795, 7.172], [0.001, 1.795, 7.174], [-1.552, -0.895, 7.189], [-4.653, -2.685, 7.749], [-1.553, 2.685, 7.749], [-3.111, 0.006, 7.748], [-4.648, 2.696, 9.67], [-1.554, 2.677, 9.67], [-3.117, 0.009, 9.669], [-1.554, -0.895, 10.254], [0.0, 1.794, 10.301], [-3.107, 1.795, 10.31], [-3.885, 0.439, 12.801], [-3.868, -2.224, 12.801], [-1.524, 1.781, 12.801], [-1.537, 4.483, 12.845], [-3.091, 1.793, 14.946], [-0.752, 3.133, 14.952], [-0.762, 0.458, 14.953], [-3.099, -0.902, 14.953], [-3.869, 3.138, 17.145], [-1.54, 4.484, 17.141], [-3.867, 0.449, 17.145], [-1.541, 1.796, 17.145], [-3.093, 1.793, 19.326], [-0.764, 3.14, 19.324], [-3.093, -0.896, 19.327], [-0.762, 0.449, 19.324], [-3.868, 3.138, 21.511], [-1.541, 4.488, 21.511], [-3.874, 0.448, 21.511], [-1.541, 1.795, 21.506], [-3.09, 1.786, 23.688], [-0.775, 3.14, 23.688], [-3.095, -0.895, 23.689], [-0.76, 0.457, 23.688]]}, "structure_relaxed_in_r2scan": {"lattice_angstrom": [[0.0, 5.38, 0.0], [-4.659, -2.69, 0.0], [1.584, -1.804, 40.326]], "species": ["Os", "Os", "Os", "Os", "Os", "Os", "Os", "Os", "N", "N", "N", "Al", "Al", "Al", "N", "N", "N", "Al", "Al", "Al", "N", "N", "N", "Al", "Al", "Al", "N", "N", "N", "Al", "Al", "Al", "N", "N", "N", "Al", "Al", "Al", "N", "N", "N", "Al", "Al", "Al", "N", "N", "N", "Al", "Al", "Al", "N", "N", "N", "Al", "Al", "Al", "N", "N", "N", "Al", "Al", "Al", "Os", "Os", "Os", "Os", "Os", "Os", "Os", "Os", "Os", "Os", "Os", "Os", "Os", "Os", "Os", "Os", "Os", "Os", "Os", "Os", "Os", "Os", "Os", "Os"], "cartesian_positions_angstrom": [[-3.113, 0.933, -14.454], [-0.779, 2.23, -14.457], [-0.825, 4.942, -14.456], [-3.119, 3.596, -14.435], [-4.686, 0.907, -12.423], [-2.478, -0.368, -12.329], [-2.221, 2.317, -12.337], [-4.668, -1.928, -12.337], [-3.08, -0.021, -10.212], [-1.579, 2.678, -10.219], [-4.652, -2.661, -10.22], [-1.542, 4.479, -9.663], [0.0, 1.8, -9.662], [-3.111, 1.786, -9.662], [-1.543, 4.478, -7.756], [-3.112, 1.788, -7.756], [0.001, 1.801, -7.756], [-4.657, -2.687, -7.17], [-1.555, 2.687, -7.17], [-3.101, -0.003, -7.172], [-3.103, -0.002, -5.27], [0.001, 0.002, -5.269], [-1.554, 2.688, -5.269], [0.001, 1.794, -4.681], [-1.551, 4.482, -4.681], [-3.106, 1.792, -4.681], [0.0, 1.793, -2.781], [-1.553, 4.483, -2.781], [-3.106, 1.793, -2.781], [-3.106, 0.0, -2.193], [0.0, 0.0, -2.193], [-1.553, 2.69, -2.193], [-3.106, 0.0, -0.294], [0.0, 0.0, -0.294], [-1.553, 2.69, -0.294], [0.0, 1.793, 0.294], [-1.553, 4.483, 0.294], [-3.106, 1.793, 0.294], [0.0, 1.793, 2.193], [-1.553, 4.483, 2.193], [-3.106, 1.793, 2.193], [-3.106, 0.0, 2.781], [0.0, 0.0, 2.781], [-1.553, 2.69, 2.781], [-3.108, 0.001, 4.677], [-0.004, 0.001, 4.677], [-1.556, 2.693, 4.677], [-0.003, 1.796, 5.268], [-1.556, 4.485, 5.275], [-3.109, 1.795, 5.268], [-3.111, 1.797, 7.161], [-0.005, 1.798, 7.161], [-1.559, -0.892, 7.177], [-4.658, -2.682, 7.761], [-1.559, 2.686, 7.761], [-3.119, 0.008, 7.762], [-4.658, 2.702, 9.659], [-1.562, 2.685, 9.659], [-3.124, 0.012, 9.662], [-1.562, -0.89, 10.269], [-0.009, 1.799, 10.308], [-3.114, 1.801, 10.304], [-3.877, 0.46, 12.841], [-3.856, -2.239, 12.842], [-1.519, 1.788, 12.841], [-1.54, 4.49, 12.865], [-3.09, 1.796, 14.992], [-0.754, 3.143, 14.975], [-0.766, 0.456, 14.976], [-3.085, -0.903, 14.976], [-3.867, 3.146, 17.141], [-1.533, 4.49, 17.14], [-3.863, 0.452, 17.14], [-1.534, 1.802, 17.142], [-3.098, 1.786, 19.344], [-0.767, 3.131, 19.344], [-3.094, -0.905, 19.344], [-0.769, 0.442, 19.344], [-3.865, 3.146, 21.502], [-1.536, 4.49, 21.503], [-3.865, 0.456, 21.501], [-1.536, 1.803, 21.501], [-3.091, 1.787, 23.696], [-0.772, 3.135, 23.694], [-3.094, -0.904, 23.699], [-0.767, 0.448, 23.69]]}}], "run_times": ["structure search with the learned potential PET-MAD, 2 runs (86 to 198 atoms): 640 to 944 s each on 16 vCPUs (AMD EPYC).", "r²SCAN relaxation in our DFT code, 2 runs (86 to 198 atoms): 203 to 318 s each on 16 vCPUs (AMD EPYC).", "r²SCAN single point in our DFT code (198 atoms): 1,117 s on 16 vCPUs (AMD EPYC).", "r²SCAN single point in our DFT code (86 atoms): 171 s on 16 vCPUs (Intel Xeon)."]}